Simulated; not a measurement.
{"formula": "V3P6O20", "space_group": "C222_1", "property": "electric field gradients and quadrupole couplings", "method": {"name": "r²SCAN+U (U = 1 eV on V)", "program": "dft", "known_error": "In our tests on 74 crystals, none a known magnet or with a U, 83 quadrupole couplings lay typically 10% from the measured ones, but small ones can be far off, and in four salts with nearly degenerate d orbitals Fe's Mössbauer splittings were mostly 1.6 to 3 times too large."}, "notes": ["The gradients are for atoms at rest. Vzz is the tensor's principal value of largest size. A coupling is the size of eQVzz/h, for the isotope's tabulated quadrupole moment Q (Stone, IAEA, INDC(NDS)-0833, 2021). A site's number counts its element's sites in the structure's order.", "The gradients are those of the magnetic state, whose order, uneven filling of the orbitals or slight distortion can give a site a gradient or an asymmetry that the structure's symmetry forbids. Where it makes a site's atoms differ, the largest is given. An NQR line leaves out the hyperfine field of that order, which would split it.", "The remaining notes are on the crystal's structure and ground state.", "In our tests on oxides, the gap in r²SCAN with a U missed measured ones by 0.5 eV on average, and was about as often too wide as too narrow.", "r²SCAN+U can choose the wrong magnetic order, or give one to a crystal that really has none."], "caution": "The crystal's structure or ground state is in some doubt; see the notes after the results.", "structure": {"cell": {"a": 10.121, "b": 13.21, "c": 12.222}, "sites": [["V", "4a", 0.1475, 0, 0], ["V", "4b", 0, 0.2896, 0.25], ["V", "4b", 0, 0.7554, 0.25], ["P", "8c", 0.0547, 0.202, 0.4857], ["P", "8c", 0.2307, 0.1319, 0.32], ["P", "8c", 0.2422, 0.0662, 0.7764], ["O", "8c", 0.0202, 0.288, 0.4078], ["O", "8c", 0.0394, 0.1131, 0.0266], ["O", "8c", 0.0778, 0.2362, 0.6007], ["O", "8c", 0.1264, 0.3529, 0.7984], ["O", "8c", 0.1311, 0.1387, 0.7933], ["O", "8c", 0.1319, 0.3884, 0.2312], ["O", "8c", 0.135, 0.1859, 0.2449], ["O", "8c", 0.1969, 0.1595, 0.443], ["O", "8c", 0.1967, 0.0145, 0.3156], ["O", "8c", 0.2326, 0.4943, 0.381]], "relaxed_in": "r²SCAN+U (U = 1 eV on V)", "starting_structure": "a calculated one from the Materials Project"}, "values": {"sites": {"V1": {"Vzz_1e21_V_per_m2": 3.48, "asymmetry": 0.04, "Vzz_axis": "at 57° to its shortest bond (to O)", "isotope": "51V", "quadrupole_coupling_size_MHz": 4.37, "highest_NQR_line_MHz": 0.937}, "V2": {"Vzz_1e21_V_per_m2": 9.97, "asymmetry": 0.02, "Vzz_axis": "at 44° to its shortest bond (to O)", "isotope": "51V", "quadrupole_coupling_size_MHz": 12.5, "highest_NQR_line_MHz": 2.69}, "V3": {"Vzz_1e21_V_per_m2": -8.16, "asymmetry": 0.1, "Vzz_axis": "at 88° to its shortest bond (to O)", "isotope": "51V", "quadrupole_coupling_size_MHz": 10.3, "highest_NQR_line_MHz": 2.2}, "P1": {"Vzz_1e21_V_per_m2": 5.73, "asymmetry": 0.58}, "P2": {"Vzz_1e21_V_per_m2": -5.35, "asymmetry": 0.43}, "P3": {"Vzz_1e21_V_per_m2": 5.02, "asymmetry": 0.17}, "O1": {"Vzz_1e21_V_per_m2": 9.15, "asymmetry": 0.08, "isotope": "17O", "quadrupole_coupling_size_MHz": 5.67, "highest_NQR_line_MHz": 1.7}, "O2": {"Vzz_1e21_V_per_m2": 10.4, "asymmetry": 0.09, "isotope": "17O", "quadrupole_coupling_size_MHz": 6.43, "highest_NQR_line_MHz": 1.93}, "O3": {"Vzz_1e21_V_per_m2": 9.64, "asymmetry": 0.1, "isotope": "17O", "quadrupole_coupling_size_MHz": 5.97, "highest_NQR_line_MHz": 1.79}, "O4": {"Vzz_1e21_V_per_m2": 9.38, "asymmetry": 0.07, "isotope": "17O", "quadrupole_coupling_size_MHz": 5.81, "highest_NQR_line_MHz": 1.74}, "O5": {"Vzz_1e21_V_per_m2": 9.7, "asymmetry": 0.01, "isotope": "17O", "quadrupole_coupling_size_MHz": 6.0, "highest_NQR_line_MHz": 1.8}, "O6": {"Vzz_1e21_V_per_m2": 9.72, "asymmetry": 0.17, "isotope": "17O", "quadrupole_coupling_size_MHz": 6.02, "highest_NQR_line_MHz": 1.79}, "O7": {"Vzz_1e21_V_per_m2": 9.65, "asymmetry": 0.18, "isotope": "17O", "quadrupole_coupling_size_MHz": 5.97, "highest_NQR_line_MHz": 1.78}, "O8": {"Vzz_1e21_V_per_m2": 12.9, "asymmetry": 0.49, "isotope": "17O", "quadrupole_coupling_size_MHz": 7.96, "highest_NQR_line_MHz": 2.29}, "O9": {"Vzz_1e21_V_per_m2": 13.3, "asymmetry": 0.52, "isotope": "17O", "quadrupole_coupling_size_MHz": 8.22, "highest_NQR_line_MHz": 2.35}, "O10": {"Vzz_1e21_V_per_m2": 8.66, "asymmetry": 0.28, "isotope": "17O", "quadrupole_coupling_size_MHz": 5.36, "highest_NQR_line_MHz": 1.58}}}, "ground_state": {"method": "r²SCAN+U", "program": "dft", "energy_above_hull_meV_per_atom": 29, "magnetic_order": "ferromagnetic"}, "notes_on_the_results": {"notes": ["By Löwdin's projections, V1's d orbitals hold 3.16 electrons, and dxy + dx²−y² − (dxz + dyz)/2 − dz² is +0.01, with z along the axis of Vzz; V2's d orbitals hold 3.03 electrons, and dxy + dx²−y² − (dxz + dyz)/2 − dz² is +0.61, with z along the axis of Vzz; V3's d orbitals hold 3.09 electrons, and dxy + dx²−y² − (dxz + dyz)/2 − dz² is −0.54, with z along the axis of Vzz. These counts move charge from anions to cations, so they compare only between sites with like neighbours, and to about 0.03 electron. A positive imbalance makes Vzz more positive, but uneven p orbitals, which aren't counted, often outweigh it.", "The remaining notes are on the crystal's structure and ground state.", "The electrons with a U may settle in several states, and this is the lowest that a search found in this cell."]}, "run_times": {"this_property": ["r²SCAN+U single point with electric field gradients (58 atoms, 72 k-points, spin-polarised): 2.9 min on 16 vCPUs (AMD EPYC).", "r²SCAN+U single point (58 atoms, 72 k-points, spin-polarised): 3.9 min on 16 vCPUs (AMD EPYC).", "Together these used 1.8 vCPU-hours."]}}